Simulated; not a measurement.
{"formula": "TiPd", "space_group": "Pmma", "property": "relaxed structure and ground state", "method": {"name": "r²SCAN-L", "program": "VASP 6.6.1", "in_general": "The crystal is relaxed with density functional theory in VASP, a plane-wave PAW code, using r²SCAN-L, a meta-GGA functional that takes the density's Laplacian in place of the orbitals' kinetic energy, with spin. DFT starts from a learned potential's guess (PET-MAD or PET-OMat) where that lies near the starting structure, and from the starting structure too where the guess goes far. A few collinear magnetic orders are tried wherever a moment survives, and the relaxation keeps the starting symmetry unless such an order lowers it. All this is at 0 K, for perfectly ordered crystals, without zero-point energy, spin–orbit coupling, a Hubbard U or long-range dispersion forces. VASP gives the energies, forces and stresses, and our own optimiser moves the atoms and the cell, with the stress corrected for the finite cutoff. With moments it converges badly in VASP at these settings. In our tests on 16 small magnets a tenth of its runs failed, and only four crystals had a result after four or more hours on 16 CPUs. Four elements that it doesn't take here converged in it to energies that seem too low by over 0.1 eV per atom, and a compound could do the same.", "caveats": ["In our tests this functional took one or more elements, which it isn't run on, to energies that seem too low by over 0.1 eV per atom. A compound could do the same."]}, "structure": {"cell": {"a": 4.588, "b": 2.792, "c": 4.887}, "sites": [["Ti", "2e", 0.25, 0, 0.2032], ["Pd", "2f", 0.25, 0.5, 0.6886]], "relaxed_in": "r²SCAN-L", "starting_structure": "a calculated one from the Materials Project", "before_relaxation": {"space_group": "Pmma", "cell": {"a": 4.57, "b": 2.775, "c": 4.876}, "sites": [["Ti", "2e", 0.25, 0, 0.2025], ["Pd", "2f", 0.25, 0.5, 0.6866]]}}, "values": {"volume_Å3_per_atom": 15.65, "density_g_per_cm3": 8.18, "formation_energy_eV_per_atom": -0.483, "band_gap_eV": 0.0, "magnetic_order": "none"}, "notes_on_the_results": {"notes": ["Relaxed TiPd: space group Pmma, 4 atoms in the primitive cell, 15.65 Å³ per atom, 8.18 g/cm³", "Neighbours: Ti has 8 Pd (4 at 2.74, 2 at 2.75 and 2 at 2.88 Å) and 4 Ti (2 at 2.79 and 2 at 3.03 Å) [anticuboctahedron]. Pd has 8 Ti (4 at 2.74, 2 at 2.75 and 2 at 2.88 Å) and 4 Pd (2 at 2.79 and 2 at 2.94 Å) [anticuboctahedron].", "Formation energy: −0.483 eV per atom, from hcp Ti (space group P6_3/mmc) and fcc Pd (space group Fm-3m, ferromagnetic in r²SCAN-L, unlike the real metal).", "Magnetism: no moments. No lower state came from starting with parallel or opposed spins. The first, coarse run had moments, which died in the relaxation.", "Band gap (r²SCAN-L): none, so it is a metal. The density of states at the Fermi level, averaged over about 0.1 eV, is 1.12 per eV per atom."]}, "run_times": {"this_calculation": ["VASP, r²SCAN-L single point, 9 runs (light settings): from 93 s (4 atoms, 72 k-points, spin-polarised) to 15 min (8 atoms, 192 k-points, spin-polarised) on 4 vCPUs (AMD EPYC), summing to 53 min.", "The learned potential PET-OMat, finite-difference Hessian to precondition DFT's relaxation, 3 runs (4 atoms): 8 to 12 s each on 4 vCPUs, summing to 29 s.", "VASP, r²SCAN-L relaxation, with its SCF unconverged, 2 runs (4 atoms, 320 k-points, spin-polarised): 29 min each on 16 vCPUs (AMD EPYC).", "VASP, check of an input that wasn't run, unfinished, 2 runs: 1 to 2 s each on 16 vCPUs (AMD EPYC).", "VASP, r²SCAN-L relaxation, 3 runs (4 atoms, 4 steps): from 13 min (1,664 k-points) to 63 min (320 k-points, spin-polarised) on 16 vCPUs (AMD EPYC), summing to 2.1 h.", "VASP, r²SCAN-L single point with band energies (4 atoms, 672 k-points, bands at 307 k-points): 3.8 min on 16 vCPUs (AMD EPYC).", "Together these used 53 vCPU-hours."]}}